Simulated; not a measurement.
{"formula": "Co5Ir2", "space_group": "C2/m", "property": "magnetic moments under pressure", "method": {"name": "r²SCAN, from cells of slightly less and more volume with the shape and atoms relaxed, at 0 K", "program": "dft", "known_error": "In our tests of r²SCAN on three strongly magnetic metals, the net moment's fall with pressure was within 12% of the measured one in two of them, but three times too small in YFe₂, and in 29 crystals whose d ln m/d ln V was 1 or more, another meta-GGA found no magnetic order in half, and typically differed by a factor of two in the rest."}, "notes": ["The values leave out spin–orbit coupling.", "The remaining notes are on the crystal's structure and ground state.", "r²SCAN puts the magnetic metals Cr, Fe and Co too low in energy beside many of their compounds, so one that has been made can seem unstable, most of all where that element is among its competing phases.", "The magnetic orders were compared without spin–orbit coupling, which is strong on Ir, and can change which is lowest.", "r²SCAN can give a metal moments that are too large, or that the real one lacks, and can choose the wrong order."], "structure": {"cell": {"a": 8.148, "b": 3.639, "c": 5.798, "beta": 98.09}, "sites": [["Co", "2a", 0, 0, 0], ["Co", "4i", 0.1444, 0, 0.4261], ["Co", "4i", 0.2852, 0, 0.8583], ["Ir", "4i", 0.4267, 0, 0.2807]], "relaxed_in": "r²SCAN", "starting_structure": "a calculated one from the Alexandria database"}, "values": {"log_moment_slope_with_log_volume": 0.48, "hydrostatic_bulk_modulus_GPa": 224}, "ground_state": {"method": "r²SCAN", "program": "dft", "energy_above_hull_meV_per_atom": 36, "magnetic_order": "ferromagnetic"}, "notes_on_the_results": {"notes": ["With 2% less and more volume (steps of 0.02 in ln V), and the shape and atoms relaxed, in the same magnetic order, the pressure changes by +4.66 and −4.30 GPa, which is a bulk modulus of 224 GPa. Each 1% of volume changes a by 0.33%, b by 0.34% and c by 0.32%, and the angles too.", "The integral of the spin density's size, which is 1.83 μB per atom, changes by −0.99% when squeezed and by +0.91% when stretched, so d ln m/d ln V is 0.48. The net moment changes by −0.119 and +0.106 μB per formula unit."]}, "run_times": {"this_property": ["r²SCAN relaxation in a fixed cell, 9 runs (7 atoms, 1,080 k-points, spin-polarised): from 30 s (2 steps) to 59 s (4 steps) on 16 vCPUs (AMD EPYC), summing to 6.2 min."]}}